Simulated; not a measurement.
{"formula": "FeRuIrGe", "space_group": "F-43m", "property": "Mössbauer parameters", "of": {"nucleus": "193Ir"}, "method": {"name": "r²SCAN", "program": "dft", "known_error": "In our tests its isomer shifts missed 7 measured ones by 0.12 mm/s on average, of a range of 2.5, but none was in an alloy."}, "notes": ["The parameters are for atoms at rest. They are calculated with harder PAW data than usual. Velocities are for the γ ray of 73 keV.", "The hyperfine field rests on the calculated magnetic order, leaves out its orbital and dipolar parts, which can be as large, and isn't given as a value. It has hardly been tested at this nucleus, and may be several times off.", "The isomer shift is against Ir metal, from the density at the nucleus by a straight line that is fitted to the measured shifts of 7 sites. So few sites make the known error itself unsure, and five of them are complex ions, which we calculated in salts of our own choice.", "The values leave out spin–orbit coupling.", "The remaining notes are on the crystal's structure and ground state.", "r²SCAN puts the magnetic metals Cr, Fe and Co too low in energy beside many of their compounds, so one that has been made can seem unstable, most of all where that element is among its competing phases.", "The magnetic orders were compared without spin–orbit coupling, which is strong on Ru, and can change which is lowest.", "r²SCAN can give a metal moments that are too large, or that the real one lacks, and can choose the wrong order."], "structure": {"cell": {"a": 6.004}, "sites": [["Fe", "4a", 0, 0, 0], ["Ru", "4c", 0.25, 0.25, 0.25], ["Ir", "4d", 0.75, 0.75, 0.75], ["Ge", "4b", 0.5, 0.5, 0.5]], "relaxed_in": "r²SCAN", "starting_structure": "a calculated one from the Alexandria database"}, "values": {"sites": {"Ir": {"isomer_shift_mm_per_s": -0.82, "quadrupole_splitting_mm_per_s": 0, "contact_hyperfine_field_T": null}}}, "ground_state": {"method": "r²SCAN", "program": "dft", "energy_above_hull_meV_per_atom": 44, "magnetic_order": "ferromagnetic"}, "notes_on_the_results": {"notes": ["At Ir the calculation gives a contact hyperfine field of −93.7 T, counted as positive along the crystal's net spin moment.", "By Löwdin's projections, Ir's d orbitals hold 8.16 electrons. These counts move charge from anions to cations, so they compare only between sites with like neighbours, and to about 0.03 electron."]}, "run_times": {"this_property": ["r²SCAN single point with electric field gradients (4 atoms, 26×26×26 k-mesh, spin-polarised, 800 eV cutoff): 1.7 min on 16 vCPUs (Intel Xeon).", "r²SCAN single point with electric field gradients (4 atoms, 19×19×19 k-mesh, spin-polarised, 800 eV cutoff): 3.2 min on 4 vCPUs (Intel Xeon).", "r²SCAN single point (4 atoms, 16×16×16 k-mesh, spin-polarised): 1.8 min on 4 vCPUs (Intel Xeon).", "Together these used 48 vCPU-minutes."]}}